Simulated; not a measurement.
{"material": "amorphous LaAlO₃", "defect": "interstitial Cu", "method": "These results are calculated by density functional theory, in the hybrid HSE06 unless a key names another functional. The film is modelled by 6 periodic cells, with no surface, which were chosen from 8 for a low energy and a wide gap. First the learned potential PET-MAD-S 1.6 quenched them from the melt at about 60 K/ps, with springs to keep hot anions from pairing. r²SCAN then aged each by keeping whichever of over 100 local disturbances lowered it, and r²SCAN+rVV10 relaxed it to zero stress. Plain r²SCAN then relaxed its atoms once more. Each site is a random hollow of a cell. The film only relaxes about the defect, and isn't melted or annealed with it, so an impurity that was there during growth may be bonded otherwise. The search can move the defect by a bond or more, and to another place at each charge. Our plane-wave PAW DFT code relaxed each charge at fixed volume and spin, first in r²SCAN (500 eV) from distorted starts and from the neighbouring charges' structures, and then in HSE06 (450 eV) from the best of those, at the k-point (¼, ¼, ¼), with Γ too for the band edges. Spin–orbit coupling and zero-point motion are left out. Charged cells have Kumagai and Oba's correction, and vertical levels that of Gake et al., both in our own code, with the film's dielectric constants from perturbation theory in r²SCAN, at Γ in one to three of its cells.", "known_error": "In our tests, mostly on vacancies, H and main-group guests in oxides and nitrides, a site's thermodynamic level in HSE06 moved by 0.05 eV in VASP at the same structures (root mean square), by 0.2 in a cell four times as large, and by 0.2 with 60% more starts, which moved a mean of six sites by 0.1. Most hardly moved, and a few by 1 eV or more. Those starts moved HSE06's vertical levels by 0.4 eV, and formation energies in both HSE06 and r²SCAN by 0.2, apart from two sites in Si₃N₄. Where we compared them, HSE06's gaps of such cells lay from about 1.5 eV under measured ones (SiO₂ and AlN) to about 1 over (Nb₂O₅), so whether a level near an edge is in a real film's gap isn't settled.", "check_against_measurements": "In HSE06, eleven vertical levels in amorphous oxides were 0.9 eV from measured absorption, photoemission and detrapping energies (root mean square), which misses our bar of 0.6, though an absorption also has the attraction that these leave out. The error in a change was 1.2 eV, against 2.1 for predicting none. HSE06's thermodynamic levels in two silicate glasses failed against redox potentials in melts: under 80% of pairs were in order, and changes were worse than predicting none. A melt compensates each charge and these cells don't, and the errors follow the defect's charge, by about 1 eV for each unit.", "definitions": "A level is the Fermi level at which two relaxed charges are equal in energy, whatever barrier lies between them. A vertical level keeps the atoms of its first charge, and has no attraction between electron and hole. Each method's edges are its own highest filled and lowest empty levels of the same cell with nothing added. They can be tail states, and they and the film's own traps can lie on the miscoordinated atoms that a fast quench leaves. U is the level at which a charge gains an electron less that at which it loses one. It is given only at sites where every carrier is on or beside the defect, and the spin on the Cu changes in both steps with no bond between anions made or broken, so its mean needn't be the difference of the mean levels. A carrier counts as spread if under about half of it lies in a sphere of 15 atoms' volume. So small a cell can't hold a shallow, hydrogen-like state. A state with no unpaired electron is spin-restricted. Each method has its own state of each charge, which is the lowest that it found, except that one with a spread carrier has to be 0.7 eV lower to count, and one with a carrier trapped elsewhere 0.5 eV. Charges that weren't tried can be lower, as the film itself can trap further carriers. A bond is any contact within 0.45 Å of the covalent radii's sum that no third atom bridges at over 80°. Formation energies have the Fermi level at the method's own valence edge, and exchange atoms with fcc Cu. They leave out what the glass itself gained, where undoing the defect shows a gain. If the Cu held all the change, its formal valence would be the charge. An atom's spin or share is that in its Voronoi cell.", "charges_tried": ["+3", "+2", "+1", "0", "−1"], "site": "2 of 6", "place_angstrom": [3.5, 11.1, 2.75], "the_host_cells_atoms_by_number_of_bonds_in_r2scan": {"Al": {"4": 21}, "La": {"6": 4, "7": 9, "8": 5, "9": 3}, "O": {"3": 17, "4": 43, "5": 3}}, "structure_before_relaxing_made_from_the_r2scan_host": {"lattice_angstrom": [[11.411, -0.065, 0.473], [-0.072, 11.292, -0.058], [0.481, -0.054, 11.593]], "positions_angstrom": {"Al1": [11.92, 5.52, 1.99], "Al2": [7.65, 8.76, 8.84], "Al3": [3.62, 9.73, 10.02], "Al4": [2.26, 4.85, 5.57], "Al5": [9.8, 1.09, 1.59], "Al6": [4.79, 3.87, 7.69], "Al7": [2.15, 7.43, 3.64], "Al8": [1.24, 0.4, 2.74], "Al9": [10.94, 6.61, 10.83], "Al10": [7.54, 11.59, 9.66], "Al11": [1.24, 2.41, 1.08], "Al12": [5.51, 10.56, 7.52], "Al13": [8.91, 5.59, 6.35], "Al14": [5.72, 2.47, 2.83], "Al15": [5.04, 7.95, 3.65], "Al16": [11.21, 4.38, 7.81], "Al17": [11.03, 9.11, 3.89], "Al18": [5.98, 10.92, 4.45], "Al19": [9.51, 6.64, 3.52], "Al20": [9.07, 0.08, 4.43], "Al21": [2.03, 7.95, 8.75], "La22": [8.03, 2.12, 7.08], "La23": [11.22, 7.58, 7.05], "La24": [10.89, 3.4, 4.6], "La25": [10.33, 2.48, 10.2], "La26": [11.61, 0.79, 6.89], "La27": [2.59, 9.81, 5.88], "La28": [4.68, 11.22, 0.88], "La29": [6.4, 4.93, 4.74], "La30": [2.49, 4.85, 9.91], "La31": [4.94, 7.1, 7.62], "La32": [2.52, 1.21, 9.29], "La33": [8.25, 9.52, 1.08], "La34": [7.91, 5.55, 9.33], "La35": [8.18, 4.66, 1.39], "La36": [7.71, 8.44, 5.52], "La37": [4.89, 7.22, 0.02], "La38": [5.85, 3.12, 10.69], "La39": [0.9, 8.65, 0.45], "La40": [3.65, 1.87, 5.25], "La41": [10.57, 10.08, 9.61], "La42": [3.56, 4.71, 2.23], "O43": [9.11, 0.75, 8.87], "O44": [8.82, 0.12, 2.7], "O45": [9.65, 6.81, 5.29], "O46": [10.56, 2.89, 7.22], "O47": [4.68, 3.48, 3.88], "O48": [9.83, 9.89, 4.88], "O49": [9.22, 5.48, -0.69], "O50": [0.68, 5.33, 6.11], "O51": [7.92, 3.22, 9.22], "O52": [4.08, 0.08, 10.56], "O53": [10.43, 5.29, 2.9], "O54": [11.34, 1.49, 2.53], "O55": [7.36, 6.26, 6.75], "O56": [5.52, 7.23, 5.2], "O57": [8.68, 4.12, 5.49], "O58": [3.75, 9.01, 11.64], "O59": [9.81, 11.26, 0.18], "O60": [1.78, 3.25, 4.93], "O61": [10.53, 8.25, 11.41], "O62": [6.6, 7.56, 9.55], "O63": [9.93, 1.41, 5.13], "O64": [9.84, 5.5, 7.81], "O65": [6.07, 9.25, 0.84], "O66": [1.69, 0.32, 4.42], "O67": [11.75, 6.11, 0.35], "O68": [5.41, 0.83, 3.42], "O69": [0.8, 8.3, 4.4], "O70": [10.1, 8.11, 2.78], "O71": [1.58, 6.9, 2.04], "O72": [3.97, 3.02, 9.0], "O73": [4.21, 9.69, 8.34], "O74": [3.37, 7.13, 9.54], "O75": [4.88, 10.88, 5.86], "O76": [2.4, 1.2, 1.7], "O77": [0.5, 7.11, 8.93], "O78": [2.4, 7.83, 7.04], "O79": [4.92, 2.62, 1.3], "O80": [9.18, 8.35, 8.1], "O81": [8.06, 9.93, 10.06], "O82": [2.54, 0.83, 6.97], "O83": [7.84, 6.34, 3.25], "O84": [6.92, 0.94, 11.19], "O85": [3.41, 8.65, 3.8], "O86": [6.45, 0.52, 8.38], "O87": [5.79, 3.03, 6.52], "O88": [11.96, 4.01, 9.31], "O89": [1.6, 2.62, 10.98], "O90": [6.64, 9.19, 7.42], "O91": [9.86, 2.6, 12.53], "O92": [7.56, -0.02, 5.32], "O93": [5.54, 5.1, 8.67], "O94": [6.94, 5.09, 11.51], "O95": [2.67, 5.9, 4.26], "O96": [6.22, 9.33, 3.75], "O97": [4.9, 6.7, 2.41], "O98": [0.39, 9.89, 7.0], "O99": [1.85, 9.47, 9.71], "O100": [3.58, 5.05, -0.03], "O101": [11.72, 0.84, 9.28], "O102": [1.25, 4.02, 1.84], "O103": [11.96, 10.05, 2.72], "O104": [3.56, 4.73, 6.75], "O105": [7.18, 3.36, 3.02], "Cu106": [3.5, 11.1, 2.75]}}, "gap_in_hse06_ev": 5.29, "gap_in_r2scan_ev": 4.23, "levels": [{"charges": "+3/+2", "above_valence_edge_in_hse06_ev": 0.48, "below_conduction_edge_in_hse06_ev": 4.81, "above_valence_edge_in_r2scan_ev": 0.2}, {"charges": "+2/+1", "above_valence_edge_in_hse06_ev": 1.77, "below_conduction_edge_in_hse06_ev": 3.52, "above_valence_edge_in_r2scan_ev": 1.04}, {"charges": "+1/0", "above_valence_edge_in_hse06_ev": 4.39, "below_conduction_edge_in_hse06_ev": 0.9, "above_valence_edge_in_r2scan_ev": 3.57}, {"charges": "0/−1", "above_valence_edge_in_hse06_ev": 3.42, "below_conduction_edge_in_hse06_ev": 1.87, "above_valence_edge_in_r2scan_ev": 2.59}, {"charges": "+1/−1", "above_valence_edge_in_hse06_ev": 3.91, "below_conduction_edge_in_hse06_ev": 1.39, "above_valence_edge_in_r2scan_ev": 3.08}], "vertical_levels": [{"from_charge": "+3", "to_charge": "+2", "above_valence_edge_in_hse06_ev": 1.79, "below_conduction_edge_in_hse06_ev": 3.51}, {"from_charge": "+2", "to_charge": "+3", "above_valence_edge_in_hse06_ev": -0.67, "below_conduction_edge_in_hse06_ev": 5.96, "notes_on_hse06": ["Here it lies within the valence band."]}, {"from_charge": "+2", "to_charge": "+1", "above_valence_edge_in_hse06_ev": 4.07, "below_conduction_edge_in_hse06_ev": 1.22}, {"from_charge": "+1", "to_charge": "+2", "above_valence_edge_in_hse06_ev": 0.31, "below_conduction_edge_in_hse06_ev": 4.98}, {"from_charge": "0", "to_charge": "+1", "above_valence_edge_in_hse06_ev": 2.57, "below_conduction_edge_in_hse06_ev": 2.72}, {"from_charge": "0", "to_charge": "−1", "above_valence_edge_in_hse06_ev": 5.17, "below_conduction_edge_in_hse06_ev": 0.13}, {"from_charge": "−1", "to_charge": "0", "above_valence_edge_in_hse06_ev": 1.77, "below_conduction_edge_in_hse06_ev": 3.53}], "u_by_charge_in_hse06_ev": {"+2": 1.29, "+1": 2.62, "0": -0.97}, "states_in_hse06": [{"charge": "+3", "unpaired_electrons": 0, "carriers": "on or beside the defect", "lowest_of_the_charges_tried_at_fermi_levels": "below 0.48 eV", "formation_energy_in_r2scan_ev": -2.19, "correction_included_in_hse06_ev": 1.44, "bonds_of_the_added_Cu": "O at 1.83, O at 1.84, O at 1.84, O at 1.84 Å", "other_minima": [{"uncorrected_energy_over_this_in_hse06_ev": -0.06, "unpaired_electrons": 2, "carriers": "some trapped elsewhere in the film"}], "unpaired_electrons_tried_in_either_method": [0, 2], "starts": {"HSE06": 2, "r²SCAN": 25}, "largest_force_ev_per_angstrom": 0.032, "relaxed_positions_of_atoms_that_moved_over_0.15_angstrom": {"Al1": [11.81, 5.69, 2.03], "Al3": [3.76, 9.8, 9.97], "Al9": [10.98, 6.77, 10.89], "Al11": [0.31, 2.85, 0.97], "Al14": [5.6, 2.44, 2.73], "La24": [10.91, 3.51, 4.77], "La25": [10.18, 2.27, 10.05], "La26": [11.51, 0.65, 6.8], "La28": [4.87, 11.06, 0.82], "La32": [2.53, 1.09, 9.14], "La33": [8.46, 9.51, 1.13], "La37": [5.17, 7.33, 0.1], "La38": [5.93, 2.97, 10.47], "La39": [1.14, 8.71, 0.41], "La40": [3.54, 1.82, 5.14], "La42": [3.4, 4.89, 2.37], "O43": [9.12, 0.64, 8.71], "O47": [4.59, 3.51, 3.72], "O48": [9.94, 10.09, 4.97], "O49": [9.06, 5.89, -0.54], "O50": [0.7, 5.29, 6.27], "O58": [4.01, 9.01, 11.53], "O59": [9.68, 11.4, 0.09], "O61": [10.78, 8.43, 11.52], "O63": [9.85, 1.55, 5.13], "O65": [6.27, 9.1, 0.86], "O70": [9.84, 8.25, 2.94], "O72": [3.88, 2.94, 8.84], "O74": [3.32, 6.96, 9.56], "O76": [2.68, 0.8, 1.59], "O79": [4.74, 2.33, 1.18], "O84": [7.07, 0.96, 11.12], "O88": [11.87, 3.97, 9.49], "O89": [1.9, 2.38, 11.29], "O91": [10.46, 2.72, 12.59], "O93": [5.56, 4.95, 8.73], "O94": [6.85, 4.96, 11.51], "O100": [3.34, 4.05, 0.03], "O102": [1.04, 4.15, 1.87], "O105": [7.07, 3.32, 2.78], "Cu106": [2.92, 13.64, 0.58]}}, {"charge": "+2", "unpaired_electrons": 1, "carriers": "on or beside the defect", "lowest_of_the_charges_tried_at_fermi_levels": "above 0.48 eV and below 1.77 eV", "formation_energy_in_r2scan_ev": -1.98, "correction_included_in_hse06_ev": 0.73, "bonds_of_the_added_Cu": "O at 1.93, O at 1.94, O at 1.96, O at 2.02 Å", "atoms_with_most_spin": [{"atom": "Cu106", "spin": 0.67}], "unpaired_electrons_tried_in_either_method": [1], "starts": {"HSE06": 2, "r²SCAN": 19}, "largest_force_ev_per_angstrom": 0.039, "relaxed_positions_of_atoms_that_moved_over_0.15_angstrom": {"Al1": [11.82, 5.68, 2.03], "Al3": [3.75, 9.79, 9.96], "Al8": [1.34, 0.34, 2.62], "Al9": [10.97, 6.78, 10.9], "Al11": [0.31, 2.84, 0.92], "Al19": [9.37, 6.69, 3.58], "La24": [10.91, 3.5, 4.75], "La25": [10.21, 2.28, 10.07], "La26": [11.52, 0.66, 6.8], "La28": [4.83, 11.1, 0.83], "La33": [8.42, 9.52, 1.12], "La37": [5.13, 7.31, 0.09], "La38": [5.91, 3.01, 10.53], "La39": [1.14, 8.72, 0.42], "La40": [3.54, 1.8, 5.12], "La42": [3.41, 4.85, 2.32], "O43": [9.12, 0.65, 8.72], "O47": [4.61, 3.49, 3.74], "O48": [9.94, 10.08, 4.99], "O49": [9.06, 5.91, -0.53], "O50": [0.71, 5.29, 6.27], "O53": [10.34, 5.43, 2.91], "O58": [3.99, 9.02, 11.53], "O59": [9.68, 11.41, 0.09], "O61": [10.76, 8.45, 11.52], "O63": [9.85, 1.54, 5.12], "O65": [6.25, 9.1, 0.85], "O70": [9.8, 8.26, 2.95], "O72": [3.89, 2.96, 8.87], "O74": [3.32, 6.98, 9.56], "O76": [2.7, 0.72, 1.62], "O79": [4.82, 2.36, 1.19], "O84": [7.06, 0.97, 11.11], "O88": [11.83, 3.98, 9.48], "O89": [1.79, 2.45, 11.16], "O91": [10.43, 2.72, 12.63], "O100": [3.36, 4.25, 0.05], "O102": [1.01, 4.13, 1.87], "O105": [7.1, 3.34, 2.84], "Cu106": [2.89, 13.64, 0.56]}}, {"charge": "+1", "unpaired_electrons": 0, "carriers": "on or beside the defect", "lowest_of_the_charges_tried_at_fermi_levels": "above 1.77 eV and below 3.91 eV", "formation_energy_in_r2scan_ev": -0.94, "correction_included_in_hse06_ev": 0.27, "bonds_of_the_added_Cu": "O at 2.00, O at 2.00, O at 2.08 Å", "unpaired_electrons_tried_in_either_method": [0, 2], "starts": {"HSE06": 1, "r²SCAN": 20}, "largest_force_ev_per_angstrom": 0.012, "relaxed_positions_of_atoms_that_moved_over_0.15_angstrom": {"Al1": [11.83, 5.77, 2.01], "Al3": [3.82, 9.82, 9.88], "Al5": [9.98, 1.04, 1.64], "Al7": [2.02, 7.51, 3.68], "Al8": [1.32, 0.22, 2.67], "Al9": [11.02, 6.89, 10.98], "Al11": [0.41, 2.9, 0.93], "Al14": [5.57, 2.43, 2.67], "Al17": [10.82, 9.14, 4.02], "Al19": [9.33, 6.65, 3.61], "La24": [10.94, 3.52, 4.77], "La25": [10.21, 2.28, 10.12], "La28": [4.91, 10.95, 0.81], "La33": [8.45, 9.5, 1.16], "La37": [5.05, 7.13, 0.05], "La39": [1.33, 9.07, 0.53], "La42": [3.4, 4.76, 2.23], "O43": [9.14, 0.67, 8.73], "O48": [9.82, 10.06, 5.11], "O49": [9.04, 6.1, -0.45], "O50": [0.77, 5.32, 6.35], "O52": [4.23, 0.17, 10.44], "O53": [10.35, 5.48, 2.88], "O54": [11.59, 1.42, 2.48], "O58": [4.13, 9.0, 11.4], "O59": [9.74, 11.46, 0.1], "O61": [10.89, 8.54, 11.64], "O65": [6.3, 9.08, 0.9], "O69": [0.66, 8.33, 4.43], "O70": [9.56, 8.28, 3.1], "O71": [1.49, 7.14, 2.03], "O73": [4.3, 9.69, 8.2], "O76": [2.55, -0.12, 1.48], "O77": [0.45, 7.31, 8.99], "O79": [4.62, 2.45, 1.2], "O80": [9.25, 8.28, 8.24], "O83": [7.72, 6.16, 3.27], "O84": [7.07, 1.02, 11.12], "O88": [11.79, 3.98, 9.52], "O89": [1.89, 2.59, 11.14], "O91": [10.51, 2.73, 12.68], "O94": [6.98, 4.91, 11.5], "O95": [2.47, 5.93, 4.23], "O99": [2.05, 9.54, 9.7], "O102": [1.04, 4.22, 1.88], "O103": [11.63, 10.05, 2.78], "O104": [3.72, 4.85, 6.66], "O105": [7.04, 3.31, 2.75], "Cu106": [2.78, 13.03, 0.54]}}, {"charge": "0", "unpaired_electrons": 1, "carriers": "on or beside the defect", "formation_energy_in_r2scan_ev": 2.63, "bonds_of_the_added_Cu": "O at 1.96, O at 2.00, Al at 2.88, La at 3.09, La at 3.54 Å", "atoms_with_most_spin": [{"atom": "Cu106", "spin": 0.4}], "other_minima": [{"uncorrected_energy_over_this_in_hse06_ev": 0.2, "unpaired_electrons": 1}], "unpaired_electrons_tried_in_either_method": [1], "starts": {"HSE06": 2, "r²SCAN": 20}, "largest_force_ev_per_angstrom": 0.03, "relaxed_positions_of_atoms_that_moved_over_0.15_angstrom": {"Al1": [11.82, 5.78, 1.99], "Al3": [3.84, 9.73, 9.84], "Al8": [1.31, 0.23, 2.66], "Al9": [11.01, 6.91, 10.98], "Al11": [0.47, 2.83, 0.92], "Al17": [10.83, 9.14, 4.0], "Al19": [9.32, 6.66, 3.6], "La24": [10.93, 3.49, 4.72], "La25": [10.31, 2.3, 10.15], "La28": [4.94, 10.93, 0.72], "La33": [8.46, 9.5, 1.16], "La37": [5.06, 7.08, 0.08], "La39": [1.34, 9.04, 0.54], "La40": [3.51, 1.8, 5.07], "La42": [3.38, 4.7, 2.25], "O43": [9.18, 0.69, 8.74], "O48": [9.82, 10.04, 5.1], "O49": [9.04, 6.12, -0.44], "O50": [0.75, 5.35, 6.33], "O51": [8.09, 3.22, 9.22], "O52": [4.31, 0.06, 10.37], "O53": [10.35, 5.49, 2.88], "O54": [11.51, 1.38, 2.48], "O58": [4.15, 8.93, 11.37], "O59": [9.7, 11.46, 0.09], "O61": [10.88, 8.57, 11.63], "O65": [6.31, 9.06, 0.88], "O68": [5.42, 0.78, 3.27], "O69": [0.65, 8.3, 4.42], "O70": [9.57, 8.29, 3.08], "O71": [1.5, 7.12, 2.05], "O73": [4.3, 9.64, 8.15], "O74": [3.33, 7.0, 9.42], "O76": [2.56, -0.24, 1.48], "O77": [0.41, 7.34, 8.97], "O79": [4.79, 2.5, 1.19], "O83": [7.72, 6.16, 3.25], "O84": [7.08, 1.02, 11.09], "O88": [11.75, 4.07, 9.5], "O91": [10.5, 2.74, 12.69], "O93": [5.65, 4.99, 8.71], "O94": [7.0, 4.91, 11.51], "O95": [2.49, 5.91, 4.24], "O99": [2.06, 9.51, 9.68], "O102": [1.01, 4.22, 1.83], "O103": [11.62, 10.04, 2.76], "O104": [3.7, 4.84, 6.69], "O105": [7.15, 3.29, 2.82], "Cu106": [2.97, 13.0, 1.5]}}, {"charge": "−1", "unpaired_electrons": 0, "carriers": "on or beside the defect", "lowest_of_the_charges_tried_at_fermi_levels": "above 3.91 eV", "formation_energy_in_r2scan_ev": 5.23, "correction_included_in_hse06_ev": -0.08, "bonds_of_the_added_Cu": "O at 1.95, O at 2.21, Al at 2.29, Al at 2.50, La at 3.08, La at 3.44 Å", "other_minima": [{"uncorrected_energy_over_this_in_hse06_ev": 0.19, "unpaired_electrons": 0}], "unpaired_electrons_tried_in_either_method": [0], "starts": {"HSE06": 2, "r²SCAN": 21}, "largest_force_ev_per_angstrom": 0.006, "relaxed_positions_of_atoms_that_moved_over_0.15_angstrom": {"Al1": [11.79, 5.76, 1.98], "Al3": [3.84, 9.76, 9.85], "Al7": [2.02, 7.52, 3.69], "Al8": [1.35, 0.3, 2.61], "Al9": [10.99, 6.92, 10.98], "Al10": [7.66, 11.55, 9.52], "Al11": [1.1, 2.64, 1.12], "Al12": [5.61, 10.56, 7.4], "Al17": [10.84, 9.18, 3.97], "Al19": [9.34, 6.65, 3.6], "La25": [10.33, 2.3, 10.25], "La28": [4.96, 10.9, 0.73], "La30": [2.42, 4.81, 10.04], "La33": [8.5, 9.51, 1.15], "La37": [5.08, 7.06, 0.06], "La38": [5.95, 2.96, 10.58], "La39": [1.38, 9.05, 0.57], "La40": [3.47, 1.82, 5.08], "La42": [3.35, 4.76, 2.31], "O43": [9.22, 0.68, 8.69], "O46": [10.71, 2.91, 7.1], "O48": [9.78, 10.0, 5.06], "O49": [9.01, 6.14, -0.45], "O50": [0.84, 5.4, 6.44], "O51": [8.07, 3.19, 9.2], "O52": [4.28, 0.09, 10.4], "O53": [10.3, 5.45, 2.84], "O58": [4.18, 8.9, 11.34], "O59": [9.74, 11.43, 0.11], "O61": [10.89, 8.56, 11.63], "O65": [6.35, 9.03, 0.86], "O69": [0.67, 8.37, 4.41], "O70": [9.64, 8.26, 3.03], "O71": [1.46, 7.12, 2.06], "O73": [4.32, 9.63, 8.17], "O74": [3.3, 6.93, 9.4], "O76": [2.65, -0.4, 1.56], "O77": [0.4, 7.36, 8.97], "O79": [4.96, 2.29, 1.18], "O83": [7.7, 6.24, 3.36], "O84": [7.11, 0.95, 11.04], "O88": [11.74, 4.05, 9.49], "O93": [5.66, 4.99, 8.68], "O94": [6.97, 4.88, 11.48], "O95": [2.49, 5.97, 4.27], "O99": [2.07, 9.5, 9.69], "O102": [1.02, 4.25, 1.84], "O103": [11.61, 10.12, 2.74], "O104": [3.74, 4.81, 6.63], "Cu106": [3.07, 13.05, 1.59]}}]}